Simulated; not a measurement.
{"formula": "Mg7Ga2Al2", "space_group": "C2/m", "property": "relaxed structure and formation energy", "method": {"name": "r²SCAN", "program": "dft", "known_error": "On alloys and other crystals with few anions or none in our tests, it missed measured formation enthalpies by 0.05 eV per atom and volumes by 1.5% on average. Its competing phases and elements may have used any of our builds. Put on one zero, their energies agreed within 0.13 meV per atom in nine of ten, but about one magnetic run in fifty ended in another state."}, "notes": ["A learned potential took the relaxation's first steps, and DFT finished it. No distortion of lower symmetry was looked for, except any that an order of spins or orbitals brings, so the crystal may be unstable against one.", "The hull is built from a list of measured and predicted phases of these elements, in the same method. Most of those were relaxed by a learned potential and then loosely by DFT, which in a few left the potential's cell as it was.", "The states at the Fermi level are averaged over about 0.1 eV.", "A label such as Mg1 counts that element's sites, in the structure's order.", "The formation energy is relative to hcp Mg, α-Ga and fcc Al.", "Our list of phases has no other structure of this formula, so none was compared."], "structure": {"cell": {"a": 7.237, "b": 8.329, "c": 7.774, "beta": 108.35}, "sites": [["Mg", "2a", 0, 0, 0], ["Mg", "4i", 0.1401, 0, 0.4075], ["Mg", "8j", 0.2121, 0.315, 0.1812], ["Ga", "4i", 0.3921, 0, 0.192], ["Al", "4h", 0, 0.3133, 0.5]], "relaxed_in": "r²SCAN", "before_relaxation": {"source": "a calculated one from the Alexandria database", "space_group": "C2/m", "cell": {"a": 7.337, "b": 8.295, "c": 7.884, "beta": 108.28}, "sites": [["Mg", "2a", 0, 0, 0], ["Mg", "4i", 0.1391, 0, 0.4064], ["Mg", "8j", 0.2163, 0.3151, 0.1837], ["Ga", "4i", 0.3942, 0, 0.186], ["Al", "4h", 0, 0.3194, 0.5]]}}, "values": {"formation_energy_eV_per_atom": -0.024, "energy_above_hull_meV_per_atom": 72, "cohesive_energy_eV_per_atom": 2.28, "band_gap_eV": 0.0, "states_at_fermi_level_per_eV_per_atom": 0.36, "unenhanced_sommerfeld_coefficient_mJ_per_K2_per_mol_of_atoms": 0.84, "density_g_per_cm3": 2.71, "volume_Å3_per_atom": 20.22, "magnetic_order": "none", "dimensions_of_bonding": 3, "is_polar": false, "nearest_neighbours_Å": {"Ga–Al": 2.75, "Mg–Ga": 2.76, "Mg–Mg": 2.83}, "neighbours": {"Mg1": "2 Ga at 2.76 Å and 10 Mg (2 at 3.01, 4 at 3.14 and 4 at 3.25 Å) [icosahedron]", "Mg2": "8 Mg at 2.83 to 3.41 Å, 1 Ga at 2.84 Å and 4 Al (2 at 2.92 and 2 at 2.97 Å)", "Mg3": "3 Ga (1 at 2.80, 1 at 2.92 and 1 at 3.16 Å), 2 Al at 2.89 and 3.30 Å and 8 Mg at 3.08 to 3.45 Å", "Ga": "2 Al at 2.75 Å and 8 Mg at 2.76 to 3.16 Å", "Al": "2 Ga at 2.75 Å, 8 Mg at 2.89 to 3.30 Å and 1 Al at 3.11 Å"}, "shortest_distances_of_other_pairs_Å": {"Ga–Ga": 3.78}, "lowest_mixture_of_other_formulas": [{"formula": "Mg5Ga2", "space_group": "Ibam", "share_of_atoms": 0.636, "formation_energy_eV_per_atom": -0.142, "structure_is_from": "the Materials Project"}, {"formula": "Mg3Al2", "space_group": "P4_132", "share_of_atoms": 0.227, "formation_energy_eV_per_atom": -0.018, "structure_is_from": "OQMD"}, {"formula": "MgAl2", "space_group": "P6_3/mmc", "share_of_atoms": 0.136, "formation_energy_eV_per_atom": -0.012, "structure_is_from": "the Materials Project"}], "energy_above_that_mixture_meV_per_atom": 72}, "notes_on_the_results": {"notes": ["No moments survive from a start with parallel spins."]}, "run_times": {"relaxation_and_ground_state": ["The learned potential PET-MAD, first guess at the structure, which DFT may not use (11 atoms): 14 s on 4 vCPUs (AMD EPYC).", "r²SCAN single point, 2 runs (11 atoms): 9 s (144 k-points, light settings) and 11 s (45 k-points, spin-polarised) on 4 vCPUs.", "r²SCAN single point, 2 runs (11 atoms): 14 s (144 k-points, spin-polarised, light settings) and 15 s (384 k-points) on 16 vCPUs (Intel Xeon).", "r²SCAN relaxation, 2 runs (11 atoms): 20 s (192 k-points, 5 steps) and 22 s (384 k-points, 7 steps) on 16 vCPUs.", "r²SCAN single point with band energies (11 atoms, 245 k-points, bands at 294 k-points): 10 s on 16 vCPUs (AMD EPYC).", "Together these used 24 vCPU-minutes."]}}